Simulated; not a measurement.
{"formula": "CsHoGeSe3", "space_group": "P2_1/m", "property": "refractive index and optical absorption", "method": {"name": "r²SCAN+rVV10 by independent particles, moved to HSE06's gap, without excitons, local fields, phonons or spin–orbit coupling", "program": "our DFT code", "known_error": "We have no test with 4f electrons held in the core, and in our tests on 54 other crystals with direct gaps over 1.2 eV, it missed the refractive index measured below the gap by 3% on average."}, "notes": ["The 4f electrons of Ho are held in the core, so every transition from or to them is missing, and the real crystal can absorb light below these onsets.", "The onsets share the error of HSE06's gap. In our tests on six semiconductors with 4f electrons in the core, HSE06's gap was narrower than the measured one, mostly an edge of absorption, by 0.35 eV on average and by up to 0.6.", "The remaining notes are on the crystal's structure and ground state.", "Ho is calculated as trivalent, with its 4f electrons held in the core, so their moment and levels are left out. Its PAW file is pslibrary's, regenerated with an added f projector that was set by agreement with VASP.", "The gap in r²SCAN+rVV10 is typically 20 to 30% too narrow, by our tests."], "values": {"refractive_index_at_long_wavelengths": 2.57, "electronic_permittivity": 6.63, "refractive_index_at_589_nm": 3.04, "refractive_index_at_589_nm_by_polarisation": {"at 20° from c": 2.53, "at 42° from a": 2.65, "along b": 3.79}, "birefringence_at_long_wavelengths": 0.45, "birefringence_at_589_nm": 1.264, "abbe_number": null, "onset_of_direct_absorption_at_1_per_μm_eV": 1.68, "onset_above_band_gap_eV": 0.15, "onset_of_direct_absorption_at_10_per_μm_eV": 2.31, "direct_absorption_at_589_nm_per_μm": 2.3, "efficiency_of_an_ideal_solar_cell_0.5_μm_thick_by_direct_absorption_percent": 25.1}, "structure": {"cell": {"a": 9.061, "b": 4.02, "c": 11.381, "beta": 112.77}, "sites": [["Cs", "2e", 0.2307, 0.25, 0.2767], ["Ho", "2e", 0.631, 0.25, 0.1563], ["Ge", "2e", 0.1259, 0.25, 0.5578], ["Se", "2e", 0.1251, 0.25, 0.7722], ["Se", "2e", 0.603, 0.25, 0.9023], ["Se", "2e", 0.6759, 0.25, 0.4201]], "relaxed_in": "r²SCAN+rVV10", "starting_structure": "a calculated one from the Alexandria database"}, "ground_state": {"method": "r²SCAN+rVV10", "program": "our DFT code", "energy_above_hull_meV_per_atom": 19, "magnetic_order_without_4f_moments": "none"}, "notes_on_the_results": {"notes": ["Every transition is moved up by 0.34 eV, which makes the least direct gap 1.61 eV, as in HSE06. The band gap in HSE06 is 1.53 eV, and without phonons nothing is absorbed between the two.", "The transition across r²SCAN+rVV10's least direct gap, at Γ, is weak: its Kane energy 2|p|²/m is 0.37 eV, as a mean over polarisations. The first transition at that point whose mean Kane energy is 1 eV or more lies 1.12 eV higher.", "Some polarisation reaches 1 per μm at 1.62 eV, and at 2.47 eV all of them do, a spread of 0.85 eV. The first polarisation lies nearly perpendicular to the bc plane and the last along c, 83° apart.", "Up to 9 eV, the mean ε₂, smoothed by 0.1 eV, has peaks of 5.6 at 2.5 eV, 9.4 at 4.0 eV and 8.1 at 6.5 eV.", "Light of 589 nm lies above the direct gap, so the index there is the real part of a complex one, which we haven't tested and which can change fast with the wavelength. The mean index doesn't rise from 656 nm to 486, where it is 2.90 and 2.72, so it has no Abbe number.", "Sunlight (AM1.5G) offers 27.9 mA/cm² above the band gap of 1.53 eV, of which a film 500 nm thick on a mirror, with no reflection at its front, absorbs 22.2 by direct transitions. With only the radiative loss of a perfect absorber with that gap, a film's efficiency would be 25.1%."]}, "run_times": {"this_property": ["Our DFT code, HSE06 single point with band energies (12 atoms, 48 k-points, bands at 3 k-points): 3.4 min on 32 vCPUs (Intel Xeon).", "Our DFT code, r²SCAN+rVV10 single point with independent-particle optics (12 atoms, 48 k-points, 159 bands, k·p interpolation between the k-points): 3.8 min on 4 vCPUs (Intel Xeon).", "Our DFT code, r²SCAN+rVV10 single point with independent-particle optics (12 atoms, 48 k-points, 1 k-point for the optics, 30 empty bands): 1.9 min on 4 vCPUs (Intel Xeon).", "Together these used 2.2 vCPU-hours."]}}